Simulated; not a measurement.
{"formula": "ZnCrSnSe4", "space_group": "Imma", "property": "magnetocrystalline anisotropy and orbital moments", "method": {"name": "r²SCAN with spin–orbit coupling, in the projected form, by second variation, summed by tetrahedra, without the spins' canting", "program": "dft", "known_error": "On 20 ferromagnetic metals in our tests, given their measured structures and orders, it had the measured easy direction for 16 and the anisotropy constant within a factor of two for 10, but another order can reverse its sign. r²SCAN has no unique form for spins that can tilt. On 60 random magnets with small cells, in the DFT code but with smearing, older PAW data and coarser k-meshes, the spin–orbit part in its multicollinear form, which we trust less, differed from the projected form's by a median of 21%, and had the other sign for 6."}, "notes": ["The anisotropy field is 2K/M, the magnetic hardness is √(K/μ₀M²), and the bound on the energy product is for a coercivity as large as that field.", "The anisotropy is for 0 K, and includes the dipolar energy. We haven't tested the orbital moments against measurements.", "An element's sites are numbered as they come in the structure.", "The remaining notes are on the crystal's structure and ground state.", "Without a U, r²SCAN can turn an insulating sulfide or selenide with moments into a metal, as r²SCAN did GaV₄S₈ in our tests, though most such metals had no gap in HSE06 either.", "r²SCAN can give a metal moments that are too large, or that the real one lacks, and can choose the wrong order."], "structure": {"cell": {"a": 7.733, "b": 7.726, "c": 10.929}, "sites": [["Zn", "4e", 0, 0.25, 0.629], ["Cr", "4c", 0.25, 0.25, 0.25], ["Sn", "4a", 0, 0, 0], ["Se", "8h", 0, 0.0235, 0.2516], ["Se", "8i", 0.2464, 0.25, 0.4834]], "relaxed_in": "r²SCAN", "starting_structure": "a calculated one from the Alexandria database"}, "values": {"anisotropy_constant_MJ_per_m3": 0.36, "anisotropy_energy_meV_per_magnetic_atom": 0.37, "easy_axis": "c", "hard_axis": "b", "direction_is_clear_of_the_k_point_error": true, "anisotropy_field_T": 4.3, "magnetic_hardness_parameter": 3.18, "bound_on_the_energy_product_kJ_per_m3": 9, "spin_magnetisation_T": 0.21, "orbital_moments_μB": {"spins along c": {"Cr": -0.006, "Se1": 0.005, "Se2": 0.003}, "spins along a": {"Cr": -0.003, "Se1": 0.003, "Se2": 0.004}}}, "ground_state": {"method": "r²SCAN", "program": "dft", "energy_above_hull_meV_per_atom": 81, "magnetic_order": "ferromagnetic"}, "notes_on_the_results": {"notes": ["Spin–orbit coupling is added to the collinear state by second variation. In r²SCAN the spin moments within atomic spheres are Cr 3.07, Sn −0.04, Se1 −0.09, Se2 −0.06 μB.", "The easiest direction is c. Spins along a cost 0.366 meV per magnetic atom more, and along b, the hardest, 0.512. The barrier between the first two is K = 0.359 MJ/m³, to within about 0.020 from the k-points and how they are summed.", "In meV per magnetic atom, the energy along a less that along c is made of +0.390 from spin–orbit coupling in second variation with smearing, +0.001 from removing the smearing and −0.024 from the dipolar fields between the atoms (without a sample's shape). Half the change in each element's spin–orbit energy is Zn −0.001, Cr +0.074, Sn +0.037, Se +0.278. That splits what two elements cause together equally between them, and would add up to the first part if second order were exact.", "Orbital moments are means over a site's atoms, projected on orthogonalised (Löwdin) atomic orbitals, in second variation, and positive where parallel to the atom's spin.", "The dipolar part is summed over the spin density of the run without spin–orbit coupling. It leaves out each atom's field on itself, taking an atom to be all the points that lie nearest to it. With touching spheres as the atoms, it would be −0.025 meV per magnetic atom, in place of −0.024.", "In its projected form, r²SCAN sees the spin density only along the direction that is being tested, so a tilt of the spins away from that direction has no exchange field. Symmetry lets the spins cant when they lie along some of these directions. The projected form leaves out the energy of that canting, which can exceed the whole anisotropy, and reverse its sign.", "The finest k-mesh has 1,000 points. The directions' energies are summed on it by tetrahedra, which have no smearing but converge more slowly with the k-mesh. The density, the spin and orbital moments and the elements' shares have a Gaussian smearing of 0.1 eV. The PAW data and the cutoff, of 528 eV, are the defaults of the DFT code."]}, "run_times": {"this_property": ["r²SCAN single point (14 atoms, 5×5×5 k-mesh, spin-polarised): 59 s on 8 vCPUs (Intel Xeon).", "NumPy and SciPy, dipolar sum over the spin density: 16 s on 8 vCPUs (Intel Xeon).", "r²SCAN single point with force-theorem magnetic anisotropy, continued from the converged state (14 atoms, 5×5×5 k-mesh, 10×10×10 k-mesh for the non-self-consistent bands, spin-polarised): 11 min on 8 vCPUs (Intel Xeon).", "Together these used 1.7 vCPU-hours."]}}